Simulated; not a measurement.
{"series": "5.64 guests per nm² at the asymmetric 61.9° boundary (1 -5 5)/(-7 -1 1) (Σ17) of Mo (bcc)", "what_changes": "the guest", "about": "These values are gathered from the members' own records, and the series may have further members that aren't given here. A pair of members is compared in the methods that have both. The methods disagree on it if two put it in opposite orders, each by more than any stated margin, and it's otherwise too close to tell if one is within that margin. Signs are counted likewise. A percentage is null where the mean size is within the margin. Agreement between methods doesn't show that they're right.", "quantities": [{"quantity": "the added specific resistance at 300 K, in fΩ m²", "methods_and_checks": ["Plane-wave DFT, of one flat boundary in a small repeat, which r²SCAN relaxed from learned potentials' proposals. Clean, it has about 0.95 fΩ m² in r²SCAN. A resistance is from the Landauer transmission, and leaves out the perfect crystals' ballistic one. We found no usable measurement of what a known amount of an impurity adds to a boundary's resistance. On elemental metals' clean boundaries this method missed its lab check, as in earlier studies, since real polycrystals resisted up to several times as much. These energies haven't been compared with measurements."], "members": [{"member": "C", "note": "Fewer than two of the independent searches ended on a form that r²SCAN puts within 0.03 J/m² of this one, so a lower one may well exist.", "r²SCAN": 0.35, "PBEsol": 0.336, "LAK": 0.357}, {"member": "O", "note": "Fewer than two of the independent searches ended on a form that r²SCAN puts within 0.03 J/m² of this one, so a lower one may well exist.", "r²SCAN": 0.425, "PBEsol": 0.408, "LAK": 0.437}], "agreement": {"margin": 0.02, "all methods": {"on_each_member's_sign": {"agree": 2, "disagree": 0}, "on_each_pair's_order": {"agree": 1, "disagree": 0}}, "PBEsol against r²SCAN": {"on_each_member's_sign": {"agree": 2, "disagree": 0}, "on_each_pair's_order": {"agree": 1, "disagree": 0}, "mean_difference": -0.0155, "mean_absolute_difference_as_percent_of_the_mean_size": 4.0, "mean_absolute_difference_in_changes_between_members_as_percent_of_their_mean_size": 4.0}, "LAK against r²SCAN": {"on_each_member's_sign": {"agree": 2, "disagree": 0}, "on_each_pair's_order": {"agree": 1, "disagree": 0}, "mean_difference": 0.0095, "mean_absolute_difference_as_percent_of_the_mean_size": 2.5, "mean_absolute_difference_in_changes_between_members_as_percent_of_their_mean_size": 6.7}}}, {"quantity": "the segregation energy from the bulk, in eV for each guest, which favours the boundary if negative", "methods_and_checks": ["Plane-wave DFT, of one flat boundary in a small repeat, which r²SCAN relaxed from learned potentials' proposals. Clean, it has about 0.95 fΩ m² in r²SCAN. A resistance is from the Landauer transmission, and leaves out the perfect crystals' ballistic one. We found no usable measurement of what a known amount of an impurity adds to a boundary's resistance. On elemental metals' clean boundaries this method missed its lab check, as in earlier studies, since real polycrystals resisted up to several times as much. These energies haven't been compared with measurements."], "members": [{"member": "C", "note": "Fewer than two of the independent searches ended on a form that r²SCAN puts within 0.03 J/m² of this one, so a lower one may well exist.", "r²SCAN": -2.07, "PBEsol": -2.11, "RPBE": -1.88}, {"member": "O", "note": "Fewer than two of the independent searches ended on a form that r²SCAN puts within 0.03 J/m² of this one, so a lower one may well exist.", "r²SCAN": -2.75, "PBEsol": -2.67, "RPBE": -2.62}], "agreement": {"margin": 0.1, "all methods": {"on_each_member's_sign": {"agree": 2, "disagree": 0}, "on_each_pair's_order": {"agree": 1, "disagree": 0}}, "PBEsol against r²SCAN": {"on_each_member's_sign": {"agree": 2, "disagree": 0}, "on_each_pair's_order": {"agree": 1, "disagree": 0}, "mean_difference": 0.02, "mean_absolute_difference_as_percent_of_the_mean_size": 2.5, "mean_absolute_difference_in_changes_between_members_as_percent_of_their_mean_size": 17.6}, "RPBE against r²SCAN": {"on_each_member's_sign": {"agree": 2, "disagree": 0}, "on_each_pair's_order": {"agree": 1, "disagree": 0}, "mean_difference": 0.16, "mean_absolute_difference_as_percent_of_the_mean_size": 6.6, "mean_absolute_difference_in_changes_between_members_as_percent_of_their_mean_size": 8.8}}}]}